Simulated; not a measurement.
{"formula": "LaAg10Al2", "space_group": "Fmmm", "property": "plasma frequency and Fermi velocity", "method": {"name": "r²SCAN", "program": "The DFT code and BoltzTraP2 26.3.1", "known_error": "In our tests on 28 metals, its plasma frequencies missed the measured ones by 13% in the median and were mostly too high, most of all in the magnets Fe and FeSn, at 1.7 and 2.6 times the measured."}, "notes": ["BoltzTraP2 interpolated the bands from 1057 irreducible k-points. The sums over the Fermi surface are at 300 K, without spin–orbit coupling. The plasma frequency is Drude's, unscreened. All electrons are taken to have one mean free path λ, which isn't calculated. Correlations that make electrons heavier are left out."], "structure": {"cell": {"a": 5.406, "b": 13.357, "c": 13.434}, "sites": [["La", "4a", 0, 0, 0], ["Ag", "8e", 0.25, 0.25, 0], ["Ag", "16m", 0, 0.1071, 0.3876], ["Ag", "16m", 0, 0.1714, 0.1781], ["Al", "8d", 0.25, 0, 0.25]], "relaxed_in": "r²SCAN", "starting_structure": "a calculated one from the Alexandria database"}, "values": {"plasma_frequency_eV": 4.36, "rms_fermi_velocity_1e5_m_per_s": 5.8, "resistivity_times_mean_free_path_1e-16_ohm_m2": 16.3, "lowest_plasma_frequency_eV": 3.88, "highest_plasma_frequency_eV": 4.76, "resistivity_times_mean_free_path_along_best_axis_1e-16_ohm_m2": 14.1, "resistivity_times_mean_free_path_along_worst_axis_1e-16_ohm_m2": 20.7}, "ground_state": {"method": "r²SCAN", "program": "dft", "energy_above_hull_meV_per_atom": 34, "magnetic_order": "none"}, "notes_on_the_results": {"notes": ["The plasma frequency is 4.76 eV along b, 4.40 along a and 3.88 along c, with a root mean square of 4.36. On their own k-mesh, these sums have 0.40 states per eV and atom at the Fermi level.", "The resistivity times λ is 14.1 × 10⁻¹⁶ Ω m² along b, 15.5 along a and 20.7 along c, with a harmonic mean of 16.3."]}, "run_times": {"this_property": ["r²SCAN single point with band energies, 8 runs (13 atoms, 180 k-points): from 17 s (bands at 69 k-points) to 45 s (bands at 320 k-points) on 16 vCPUs (AMD EPYC), summing to 3.6 min.", "BoltzTraP2, band interpolation and Boltzmann transport, 4 runs (13 atoms): from 6 s (6 bands, 69 irreducible k-points) to 12 s (7 bands, 1,057 irreducible k-points) on 4 vCPUs (AMD EPYC), summing to 34 s.", "Together these used 61 vCPU-minutes."]}}